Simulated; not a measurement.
{"formula": "Na2PdS2", "space_group": "Cmc2_1", "property": "electric field gradients and quadrupole couplings", "method": {"name": "r²SCAN", "program": "dft", "known_error": "In our tests on 74 crystals, 83 quadrupole couplings of various elements lay typically 10% from the measured ones, and within 25% four times in five, though small ones can be far off."}, "notes": ["The gradients are for atoms at rest. Vzz is the tensor's principal value of largest size. A coupling is the size of eQVzz/h, for the isotope's tabulated quadrupole moment Q (Stone, IAEA, INDC(NDS)-0833, 2021). A site's number counts its element's sites in the structure's order.", "The remaining notes are on the crystal's structure and ground state.", "The gap in r²SCAN is typically 20 to 30% too narrow, by our tests."], "caution": "Some of these results are doubtful; see the notes after them.", "values": {"sites": {"Na1": {"Vzz_1e21_V_per_m2": 0.71, "asymmetry": 0.62, "Vzz_axis": "along a", "isotope": "23Na", "quadrupole_coupling_size_MHz": 1.78, "highest_NQR_line_MHz": 0.946}, "Na2": {"Vzz_1e21_V_per_m2": -0.34, "asymmetry": 0.43, "Vzz_axis": "at 38° to its shortest bond (to S)", "isotope": "23Na", "quadrupole_coupling_size_MHz": 0.866, "highest_NQR_line_MHz": 0.446}, "Pd": {"Vzz_1e21_V_per_m2": null}, "S1": {"Vzz_1e21_V_per_m2": -9.34, "asymmetry": 0.3, "isotope": "33S", "quadrupole_coupling_size_MHz": 15.7, "highest_NQR_line_MHz": 7.96}, "S2": {"Vzz_1e21_V_per_m2": -8.73, "asymmetry": 0.24, "isotope": "33S", "quadrupole_coupling_size_MHz": 14.6, "highest_NQR_line_MHz": 7.39}}}, "structure": {"cell": {"a": 3.552, "b": 10.323, "c": 10.87}, "sites": [["Na", "4a", 0, 0.068, 0], ["Na", "4a", 0, 0.3268, 0.2103], ["Pd", "4a", 0, 0.366, 0.8742], ["S", "4a", 0, 0.046, 0.2574], ["S", "4a", 0, 0.2202, 0.4932]], "relaxed_in": "r²SCAN", "starting_structure": "a calculated one from the Materials Project"}, "ground_state": {"method": "r²SCAN", "program": "dft", "energy_above_hull_meV_per_atom": 0, "magnetic_order": "none"}, "notes_on_the_results": {"notes": ["In 10²¹ V/m², Vzz comes out as −2.56 (asymmetry 0.94) at Pd. That isn't given as a value, since it's what is left of large parts that cancel, on which our codes have disagreed.", "Where the asymmetry is near 1, Vzz's sign and axis say little.", "The remaining notes are on the crystal's structure and ground state.", "An estimate puts this formula's other structure higher. It rests on a stored DFT result in the DFT code's r²SCAN+rVV10, shifted by a fit to the scale of the DFT code's r²SCAN. Only the shift depends on a structure that a learned potential relaxed."]}, "run_times": {"this_property": ["r²SCAN single point with electric field gradients (10 atoms, 192 k-points): 13 s on 4 vCPUs (AMD EPYC)."]}}